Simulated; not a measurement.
{"material": "amorphous Al₅₀Hf₅₀ oxynitride with 50% N", "nominal_atomic_percent": {"Al": 20.83, "Hf": 20.83, "N": 29.17, "O": 29.17}, "how_its_cells_were_made": "The learned potential PET-MAD-S 1.6 cooled 6 melts of about 96 atoms (starting temperature 4100 to 4500 K) at 89 to 99 K/ps, with its pressure corrected to DFT's, to 45% of their starting temperature, and then to 300 K in a few ps. VASP, in r²SCAN+rVV10 without spin, then relaxed each glass's atoms and volume at 0 K. Springs kept the hot anions from pairing. So fast a quench leaves more disorder than a real glass has, and the composition may really crystallise or unmix.", "cell": "Number 5 of 6. One cell's values scatter about the glass's.", "atoms_in_the_cell": {"Al": 20, "Hf": 20, "N": 28, "O": 28}, "structure": {"method": "A learned potential's quench, last relaxed in r²SCAN+rVV10 by our DFT code.", "cubic_cell_side_angstrom": 10.492, "positions_angstrom": {"Al": [[2.32, 4.95, 7.37], [1.11, 8.65, 10.03], [7.67, 4.3, 7.92], [3.72, 9.83, 0.93], [8.35, 6.39, 5.94], [4.75, 4.6, 2.8], [2.11, 2.39, 8.32], [8.05, 9.39, 3.39], [6.92, 6.96, 8.8], [0.57, 3.03, 2.64], [8.16, 0.82, 6.04], [0.19, 0.58, 4.51], [3.68, 10.31, 8.87], [6.15, 2.6, 5.6], [7.3, 6.53, 2.67], [8.9, 9.5, 9.1], [2.74, 9.73, 6.38], [1.09, 1.07, 0.2], [4.88, 4.03, 7.85], [4.8, 6.91, 0.88]], "Hf": [[5.59, 5.99, 5.48], [6.76, 1.31, 8.9], [3.82, 8.12, 3.58], [4.11, 2.33, 0.2], [0.98, 7.42, 5.63], [10.4, 3.66, 5.91], [8.9, 0.92, 1.49], [6.07, 1.82, 2.85], [6.94, 3.99, 0.31], [5.51, 10.06, 5.71], [3.76, 7.5, 8.44], [1.83, 5.25, 0.23], [0.68, 8.73, 2.35], [2.21, 5.23, 3.77], [3.22, 1.06, 3.67], [0.3, 0.27, 7.44], [8.14, 3.97, 3.51], [9.11, 6.59, 0.35], [10.09, 3.16, 9.62], [6.67, 9.14, 0.52]], "N": [[7.77, 2.67, 1.82], [9.94, 1.54, 5.98], [7.97, 8.07, 2.03], [4.87, 8.54, 1.77], [10.45, 2.25, 1.05], [6.26, 4.11, 6.67], [3.58, 9.82, 4.78], [4.15, 6.0, 3.98], [1.67, 7.39, 3.71], [8.08, 8.05, 9.71], [8.19, 2.88, 9.07], [10.06, 3.92, 3.96], [5.08, 1.42, 4.63], [0.53, 1.47, 9.01], [7.57, 5.4, 9.45], [7.46, 5.92, 4.39], [0.52, 7.38, 0.75], [8.06, 0.17, 10.3], [5.2, 0.22, 9.97], [6.48, 1.15, 6.89], [5.51, 3.1, 9.36], [2.92, 8.81, 9.82], [2.44, 3.33, 10.07], [9.74, 10.14, 3.18], [5.4, 7.43, 9.71], [1.47, 5.32, 5.75], [2.53, 0.63, 7.58], [1.33, 1.72, 3.7]], "O": [[5.23, 3.37, 1.5], [8.94, 4.81, 6.69], [4.36, 1.0, 1.98], [7.68, 2.2, 4.66], [9.57, 7.55, 5.81], [4.26, 5.74, 7.26], [4.48, 9.33, 7.44], [3.42, 5.91, 1.22], [2.78, 0.71, 0.06], [2.28, 6.04, 8.82], [0.98, 9.78, 5.63], [5.91, 5.78, 1.77], [10.32, 5.1, 10.1], [3.35, 3.56, 3.33], [0.88, 3.72, 7.8], [1.25, 4.59, 2.08], [7.05, 0.06, 2.38], [3.3, 3.42, 7.39], [0.09, 9.04, 8.64], [8.68, 10.39, 7.6], [2.4, 8.04, 6.88], [0.41, 9.99, 0.63], [7.0, 6.85, 7.02], [7.5, 9.9, 5.02], [5.42, 8.03, 5.0], [2.5, 9.64, 2.34], [5.99, 3.8, 3.88], [8.36, 5.3, 1.78]]}}, "density": {"method": "The volume that VASP's r²SCAN+rVV10 gave after the learned potential's quench.", "known_error": "It was 4% from the measured density (root mean square) in 45 oxide glasses and dense films.", "g_per_cm3": 7.12}, "thermal_conductivity": {"method": "Calculated by the harmonic theory of Allen and Feldman, in r²SCAN+rVV10 without spin, by our plane-wave PAW DFT code. That relaxed the cell's atoms again at its volume, to 0.003 eV/Å, and found its force constants by perturbation theory, at 500 eV and Γ. They were interpolated to 4×4×4 wavevectors, with the long-ranged forces of the Born charges. A mode's diffusivity sums its couplings to the others by the heat flux, and we gave that sum's delta function a Gaussian's standard deviation of 1.4 meV, which is four spacings of the lower half of the modes. The modes have Bose–Einstein statistics, and the structure is frozen at every temperature. Anharmonicity, the long free paths of sound waves, any electrons' heat and a film's interfaces are left out.", "known_error": "It usually reads low, and it failed its check on films. For about 55 bulk oxide glasses at room temperature, it gave a median 0.8 of the measured value, and 0.65 to 1.1 for eight in ten. About a quarter of those were measured as diffusivities, which we multiplied by our own heat capacities. For 19 oxide and nitride films the median was 0.8 too, but that range was 0.5 to 1.6, and it predicted the changes between one laboratory's films no better than assuming none. In–Zn and In–Ga–Zn oxides read 0.45 to 0.75, and no oxide of Hf or Zr could be checked. Other temperatures are nearly unchecked, and the cold values can be much lower still, as Si₃N₄'s was at 100 K.", "at_300_k_w_per_m_k": 0.766, "along_x_y_and_z_at_300_k_w_per_m_k": [0.761, 0.77, 0.767], "by_temperature_w_per_m_k": {"100 K": 0.33, "150 K": 0.475, "200 K": 0.598, "250 K": 0.694, "300 K": 0.766, "400 K": 0.861, "500 K": 0.916, "600 K": 0.95}}, "dielectric_response": {"method": "Perturbation theory in r²SCAN+rVV10 by our DFT code, on a shifted 2×2×2 mesh, with the ions' part from the harmonic modes at Γ. One soft mode can dominate that part in a cell.", "known_error": "These weren't themselves checked against measurements. In 356 oxide cells both constants were a median 2% above those of a method in VASP, whose static constant erred by about 25% against measured oxides. That one was 1.6 to 1.8 times too high for five of nine films with much La or Zr, and only 0.4 to 0.6 of the four highest measured constants, those of Nb₂O₅, SrTa₂O₆, LaLuO₃ and a bismuth borate.", "electronic_dielectric_constant": 4.84, "static_dielectric_constant": 17.8, "mean_born_charges_e": {"Al": 2.78, "Hf": 4.63, "N": -2.88, "O": -2.41}}, "run_times": ["r²SCAN+rVV10 relaxation, perturbation theory with a field and Allen–Feldman sums in our DFT code (96 atoms): 594 s on 16 vCPUs (Intel Xeon)."]}